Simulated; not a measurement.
{"formula": "SrV2TeO8", "space_group": "C2/m", "property": "refractive index and optical absorption", "method": {"name": "r²SCAN by independent particles, moved to HSE06's gap, without excitons, local fields, phonons or spin–orbit coupling", "program": "dft", "known_error": "In our tests on 54 crystals with direct gaps over 1.2 eV, it missed the refractive index measured below the gap by 3% on average, while Abbe numbers were about a quarter too high, and absorption near the edge was often only half the measured."}, "notes": ["If p, d or f levels of Te form a band edge, spin–orbit coupling mixes them, which can shrink the spread between polarisations.", "The onsets share the error of HSE06's gap. In our tests on 25 oxides of early transition metals to which it gave 2 to 4 eV, HSE06 missed the measured gap, mostly an edge of absorption, by 0.4 eV on average, and was usually too wide.", "Coordinates of k are in the reciprocal axes of the conventional cell.", "The remaining notes are on the crystal's structure and ground state.", "The gap in r²SCAN is typically 20 to 30% too narrow, by our tests."], "caution": "The crystal's structure or ground state is in some doubt; see the notes after the results.", "structure": {"cell": {"a": 8.666, "b": 5.786, "c": 7.491, "beta": 91.66}, "sites": [["Sr", "2a", 0, 0, 0], ["V", "4i", 0.3701, 0, 0.7271], ["Te", "2c", 0, 0, 0.5], ["O", "4i", 0.2409, 0, 0.5507], ["O", "4i", 0.284, 0, 0.9199], ["O", "8j", 0.0189, 0.2463, 0.2851]], "relaxed_in": "r²SCAN", "starting_structure": "a calculated one from the Alexandria database"}, "values": {"refractive_index_at_long_wavelengths": 2.18, "electronic_permittivity": 4.76, "refractive_index_at_589_nm": 2.34, "refractive_index_at_589_nm_by_polarisation": {"at 23° from a": 2.28, "at 21° from c": 2.32, "along b": 2.43}, "birefringence_at_long_wavelengths": 0.077, "birefringence_at_589_nm": 0.148, "abbe_number": 7.4, "onset_of_direct_absorption_at_1_per_μm_eV": 2.94, "onset_above_band_gap_eV": 0.36, "onset_of_direct_absorption_at_10_per_μm_eV": 3.02, "direct_absorption_at_589_nm_per_μm": 0, "efficiency_of_an_ideal_solar_cell_0.5_μm_thick_by_direct_absorption_percent": 4.5}, "ground_state": {"method": "r²SCAN", "program": "dft", "energy_above_hull_meV_per_atom": 60, "magnetic_order": "none"}, "notes_on_the_results": {"notes": ["Every transition is moved up by 0.79 eV, which makes the least direct gap 2.94 eV, as in HSE06. The band gap in HSE06 is 2.58 eV, and without phonons nothing is absorbed between the two.", "The transition across r²SCAN's least direct gap, at the zone-boundary point k = (1, 0, −0.5), is allowed: its Kane energy 2|p|²/m is 1.21 eV, as a mean over polarisations.", "Some polarisation reaches 1 per μm at 2.94 eV, and at 3.13 eV all of them do, a spread of 0.19 eV. The first polarisation lies along b and the last at 13° from c, 90° apart.", "Up to 10 eV, the mean ε₂, smoothed by 0.1 eV, has 5 peaks, of which the lowest in energy and the most prominent are 5.6 at 3.3 eV, 4.5 at 4.9 eV, 4.5 at 5.7 eV and 6.8 at 7.8 eV.", "Sunlight (AM1.5G) offers 5.2 mA/cm² above the band gap of 2.58 eV, of which a film 500 nm thick on a mirror, with no reflection at its front, absorbs 2.2 by direct transitions. With only the radiative loss of a perfect absorber with that gap, a film's efficiency would be 4.5%. With so indirect a gap a real film also absorbs with a phonon's help, as silicon does, and could be far more efficient.", "The remaining notes are on the crystal's structure and ground state.", "The crystal lies 60 meV per atom above another structure of this formula, in space group P-1."]}, "run_times": {"this_property": ["HSE06 single point with band energies (12 atoms, 48 k-points, bands at 5 k-points): 16 s on 16 vCPUs (AMD EPYC).", "r²SCAN single point with independent-particle optics (12 atoms, 96 k-points, 48-point k-mesh for the optics, 105 bands, k·p interpolation between the k-points): 51 s on 4 vCPUs (AMD EPYC).", "r²SCAN single point with independent-particle optics (12 atoms, 96 k-points, 1 k-point for the optics, 34 empty bands): 19 s on 4 vCPUs (AMD EPYC).", "Together these used 8.9 vCPU-minutes."]}}